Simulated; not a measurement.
{"formula": "Ba3ZnO4", "space_group": "R-3c", "property": "relaxed structure and formation energy", "method": {"name": "r²SCAN", "program": "dft", "known_error": "On oxides and halides in our tests, it missed measured formation enthalpies by 0.07 eV per atom and volumes by 1% on average. Its competing phases and elements may have used one too. Put on one zero, their energies agreed within 0.13 meV per atom in nine of ten, but about one magnetic run in fifty ended in another state."}, "notes": ["A learned potential took the relaxation's first steps, and DFT finished it. No distortion of lower symmetry was looked for, except any that an order of spins or orbitals brings, so the crystal may be unstable against one.", "The hull is built from a list of measured and predicted phases of these elements, in the same method. Most of those were relaxed by a learned potential and then loosely by DFT, which in a few left the potential's cell as it was.", "A label such as O1 counts that element's sites, in the structure's order.", "The formation energy is relative to bcc Ba, hcp Zn and O₂ molecules.", "Our list of phases has no other structure of this formula, so none was compared.", "The gap in r²SCAN is typically 20 to 30% too narrow, by our tests."], "structure": {"cell": {"a": 7.904, "c": 16.534}, "sites": [["Ba", "18e", 0.4118, 0, 0.25], ["Zn", "6a", 0, 0, 0.25], ["O", "6b", 0, 0, 0], ["O", "18e", 0.7624, 0, 0.25]], "relaxed_in": "r²SCAN", "before_relaxation": {"source": "a calculated one, made by putting other elements into a structure from the Materials Project or the Crystallography Open Database and relaxing it with the learned potential PET-OMat", "space_group": "R-3c", "cell": {"a": 7.99, "c": 16.89}, "sites": [["Ba", "18e", 0.4117, 0, 0.25], ["Zn", "6a", 0, 0, 0.25], ["O", "6b", 0, 0, 0], ["O", "18e", 0.7617, 0, 0.25]]}}, "values": {"formation_energy_eV_per_atom": -2.505, "energy_above_hull_meV_per_atom": 27, "cohesive_energy_eV_per_atom": 4.87, "band_gap_eV": 2.52, "gap_is_direct": false, "least_direct_gap_eV": 2.57, "density_g_per_cm3": 6.03, "volume_Å3_per_atom": 18.64, "magnetic_order": "none", "dimensions_of_bonding": 3, "is_polar": false, "nearest_neighbours_Å": {"Zn–O": 1.88, "Ba–O": 2.76}, "neighbours": {"Ba": "7 O at 2.76 to 2.84 Å", "Zn": "3 O at 1.88 Å [ZnO₃ trigonal plane]", "O1": "6 Ba at 2.76 Å", "O2": "1 Zn at 1.88 Å and 5 Ba (1 at 2.77, 2 at 2.83 and 2 at 2.84 Å)"}, "shortest_distances_of_other_pairs_Å": {"Ba–Zn": 3.25, "Ba–Ba": 3.65}, "lowest_mixture_of_other_formulas": [{"formula": "Ba2ZnO3", "space_group": "C2/c", "share_of_atoms": 0.75, "formation_energy_eV_per_atom": -2.456, "structure_is_from": "the Materials Project"}, {"formula": "BaO", "space_group": "Fm-3m", "share_of_atoms": 0.25, "formation_energy_eV_per_atom": -2.759, "structure_is_from": "the Materials Project"}], "energy_above_that_mixture_meV_per_atom": 27}, "notes_on_the_results": {"notes": ["Through its 7 O, Ba shares faces with 4 Ba, edges with 6 Ba and 1 Zn, and corners with 6 Ba and 3 Zn. Through its 3 O, Zn shares edges with 3 Ba, and corners with 9 Ba.", "No moments survive from a start with parallel spins.", "The band gap is indirect, from Γ to a point near k = (0, 0, 0.67). At their nearest, the two edges' k-points lie 0.25 Å⁻¹ apart. The least direct gap lies at Γ. Here k is in the reciprocal axes of the conventional cell."]}, "run_times": {"relaxation_and_ground_state": ["r²SCAN single point, 2 runs (16 atoms): 8 s (50 k-points, spin-polarised) and 24 s (175 k-points) on 4 vCPUs.", "r²SCAN relaxation (16 atoms, 50 k-points, 5 steps): 13 s on 4 vCPUs (AMD EPYC 9R45).", "r²SCAN single point with band energies, 2 runs (16 atoms, 50 k-points): 8 s (bands at 22 k-points) and 25 s (bands at 50 k-points) on 4 vCPUs (Intel Xeon).", "Together these used 5.2 vCPU-minutes."]}}